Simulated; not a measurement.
{"formula": "BaSn(PO4)2", "space_group": "P-3", "property": "lattice thermal conductivity", "of": {"temperature_K": 600}, "method": {"name": "the phonons' Boltzmann equation with three-phonon, four-phonon and isotope scattering, and wave-like tunnelling between branches, on forces from r²SCAN", "program": "The DFT code, phono3py 4.13 and FourPhonon 1.3, with our own scripts for the force constants", "known_error": "In our test of r²SCAN near 300 K on 7 crystals with such strongly damped phonons, it was typically a factor of 1.4 from the measured value, and mostly too low."}, "notes": ["The crystal is taken as perfectly ordered, and any mixing of its elements on one kind of site, as in a solid solution, would usually lower the conductivity, and greatly if their masses differ widely.", "The conductivity is a mean over directions, for the perfect lattice as it is at 0 K, whether or not that survives to this temperature.", "The force constants were fitted to the forces in 118 randomly displaced supercells, with Born charges found by perturbation theory with r²SCAN.", "The strongest bonds set the cubic forces' share, which says little of a loosely held atom.", "The carriers' medians are weighted by the heat that each mode carries, and that of the free path needn't be the product of the other two. These medians follow whichever modes still carry the heat, so more scattering can raise them.", "Branches are counted from the lowest at each wavevector.", "The phonons' mesh has 847 wavevectors, and a listed mode's share of the heat is that of all its equivalent wavevectors together. The modes nearest Γ also stand for the longer waves that the mesh misses, so their shares, and those of the lowest frequencies, depend on the mesh. The four-phonon rates are sampled at random, so the lifetime and share of a mode that is scattered mostly that way can be far off.", "Tunnelling between branches is in the conductivity, and is left out of the shares of the heat and of the medians.", "An element's sites are numbered in the order in which the structure lists them.", "Wavevectors q are in the reciprocal axes of the conventional cell.", "The values leave out spin–orbit coupling.", "The remaining notes are on the crystal's structure and ground state.", "The gap in r²SCAN is typically 20 to 30% too narrow, by our tests."], "caution": "Some of these results are doubtful; see the notes after them.", "values": {"conductivity_W_per_m_K": 1.4, "conductivity_by_axis_W_per_m_K": {"a": 1.6, "b": 1.6, "c": 0.96}, "isotopically_pure_conductivity_W_per_m_K": 1.4, "conductivity_in_100_nm_grains_W_per_m_K": 1.2, "conductivity_by_axis_within_one_100_nm_grain_W_per_m_K": {"a": 1.4, "b": 1.4, "c": 0.89}, "frequency_below_which_heat_is_carried_in_100_nm_grains_cm-1": {"50%": 68, "90%": 375}, "percent_of_heat_by_the_lowest_three_branches_in_100_nm_grains": 57, "lattice_thermal_diffusivity_mm2_per_s": 0.52, "isochoric_heat_capacity_MJ_per_m3_K": 2.63, "heat_carriers": {"median_free_path_nm": 4.5, "median_speed_km_per_s": 2.5, "median_lifetime_ps": 1.9, "percent_of_heat_capacity_that_carries_half_the_heat": 0.98}, "frequency_below_which_heat_is_carried_cm-1": {"50%": 60, "90%": 343}, "percent_of_heat_by_frequency_cm-1": {"0 to 100": 68, "100 to 200": 16, "200 to 300": 6, "300 to 400": 2, "400 to 500": 2, "500 to 600": 1, "over 600": 5}, "percent_of_heat_by_branch": {"1": 17, "2": 21, "3": 24, "4": 4, "5": 7, "6": 3, "7 to 36": 23}, "modes_that_carry_the_most_heat": [{"branch": 3, "at": "q = (1/11, 0, 0)", "equivalent_wavevectors": 6, "frequency_cm-1": 37, "speed_km_per_s": 5.0, "lifetime_ps": 10, "percent_of_heat": 9.0}, {"branch": 2, "at": "q = (1/11, 0, 0)", "equivalent_wavevectors": 6, "frequency_cm-1": 24, "speed_km_per_s": 3.1, "lifetime_ps": 19, "percent_of_heat": 6.7}, {"branch": 1, "at": "q = (1/11, 0, 0)", "equivalent_wavevectors": 6, "frequency_cm-1": 21, "speed_km_per_s": 3.0, "lifetime_ps": 8.3, "percent_of_heat": 2.6}, {"branch": 2, "at": "q = (0, 1/11, 1/7)", "equivalent_wavevectors": 6, "frequency_cm-1": 31, "speed_km_per_s": 3.0, "lifetime_ps": 8.0, "percent_of_heat": 2.2}, {"branch": 3, "at": "q = (0, 1/11, 1/7)", "equivalent_wavevectors": 6, "frequency_cm-1": 44, "speed_km_per_s": 4.4, "lifetime_ps": 3.6, "percent_of_heat": 2.1}, {"branch": 3, "at": "q = (0, 0, 1/7)", "equivalent_wavevectors": 2, "frequency_cm-1": 27, "speed_km_per_s": 4.3, "lifetime_ps": 9.6, "percent_of_heat": 1.9}, {"branch": 1, "at": "q = (0, 1/11, 1/7)", "equivalent_wavevectors": 6, "frequency_cm-1": 25, "speed_km_per_s": 2.5, "lifetime_ps": 10, "percent_of_heat": 1.9}, {"branch": 3, "at": "q = (1/11, 0, 1/7)", "equivalent_wavevectors": 6, "frequency_cm-1": 47, "speed_km_per_s": 4.7, "lifetime_ps": 2.9, "percent_of_heat": 1.8}], "heat_capacity_weighted_anharmonic_linewidth_percent_of_frequency": 6.7, "that_linewidth_without_four_phonon_scattering_percent": 4.1, "cubic_forces_at_classical_thermal_displacements_percent_of_harmonic": 19, "four_phonon_percent_of_heat_carrying_phonons_scattering": 26, "tunnelling_percent_of_conductivity": 31}, "structure": {"cell": {"a": 4.916, "c": 7.842}, "sites": [["Ba", "1a", 0, 0, 0], ["Sn", "1b", 0, 0, 0.5], ["P", "2d", "1/3", "2/3", 0.2745], ["O", "2d", "1/3", "2/3", 0.0816], ["O", "6g", 0.0606, 0.3497, 0.3386]], "relaxed_in": "r²SCAN", "starting_structure": "a calculated one from the Alexandria database"}, "ground_state": {"method": "r²SCAN", "program": "dft", "energy_above_hull_meV_per_atom": 0, "magnetic_order": "none"}, "notes_on_the_results": {"notes": ["The conductivity would be 32% higher without four-phonon scattering, and 1% lower in the relaxation-time approximation.", "Our own correction for the longest sound waves, which phono3py's mesh samples poorly, gives 10% of the conductivity.", "The grains' walls are taken to scatter every phonon. The conductivity in grains includes 0.43 W/(m K) of tunnelling, which was calculated again with the walls' scattering added to the modes' widths. The values by axis within one grain include tunnelling.", "Tunnelling isn't calculated again for the mean values without four-phonon scattering and with one isotope of each element, but is held at 0.43 W/(m K).", "By the fitted force constants, the lowest optical mode at Γ is 75 cm⁻¹, moving the atoms mostly perpendicular to c, with 65% of its kinetic energy on Ba, 16% on O (16% on O2) and 15% on Sn; and the lowest mode of the waves that double the cell, at A, is 56 cm⁻¹, moving the atoms mostly perpendicular to c, with 87% of its kinetic energy on Ba and 11% on O. A mode can be low because its atoms are heavy, so these shares needn't show which atom is held most loosely.", "At 600 K its phonons are strongly damped. Heat then also shifts their frequencies, which is left out, and can change the value by a third or more.", "A separate calculation of its harmonic spectrum, by frozen waves, found no imaginary mode at its own wavevectors."]}, "run_times": {"this_property": ["Drawing of randomly displaced supercells: 2 s on 4 vCPUs (AMD EPYC).", "r²SCAN single point, 74 runs: from 14 s (36 atoms, 6 k-points) to 34 s (48 atoms, 2×2×2 k-mesh) on 4 vCPUs (Intel Xeon), summing to 29 min.", "r²SCAN single point, 48 runs (60 atoms): from 7 s to 31 s (both of those: 6 k-points) on 16 vCPUs (Intel Xeon), summing to 11 min.", "r²SCAN DFPT permittivity and Born charges with their ground state (12 atoms, 75 k-points, further k-points of its own for the field's response): 18 s on 16 vCPUs (Intel Xeon).", "phono3py and FourPhonon, phonon Boltzmann transport with three-phonon scattering and randomly sampled four-phonon processes, after a fit of force constants to given forces (12 atoms, 847 three-phonon q-points): 7.8 min on 16 vCPUs (AMD EPYC).", "Together these used 7.1 vCPU-hours."]}}